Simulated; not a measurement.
{"formula": "Rb(O2)4", "space_group": "C2/m", "property": "band gap", "method": {"name": "HSE06, without phonons or spin–orbit coupling", "program": "dft", "known_error": "In our tests HSE06 and r²SCAN disagreed on which magnets are half-metals, as on Co₂MnSi and Co₂FeSi, and we have no test of one spin's gap against measurement."}, "notes": ["HSE06 exaggerates a metal's splitting of the spins, and can make a half-metal of one that really has no such gap, or no moments.", "The calculation keeps the crystal's symmetry, so it could miss a gap that needs orbitals or charges to order, or atoms to pair.", "The remaining notes are on the crystal's structure and ground state.", "r²SCAN+rVV10 can give a metal moments that are too large, or that the real one lacks, and can choose the wrong order."], "caution": "The crystal's structure or ground state is in some doubt; see the notes after the results.", "values": {"band_gap_eV": 0.0, "gap_of_one_spin_eV": 3.34, "sizes_of_the_largest_moments_within_atomic_spheres_μB": {"O": 0.54}}, "structure": {"cell": {"a": 9.601, "b": 5.347, "c": 6.585, "beta": 126.77}, "sites": [["Rb", "2a", 0, 0, 0], ["O", "4i", 0.2784, 0, 0.9375], ["O", "4i", 0.3163, 0, 0.7866], ["O", "8j", 0.0281, 0.2573, 0.4381]], "relaxed_in": "r²SCAN+rVV10", "starting_structure": "a guess, made by putting other elements into another crystal's structure, and relaxing or resizing it with learned potentials"}, "ground_state": {"method": "r²SCAN+rVV10", "program": "dft", "energy_above_hull_meV_per_atom": 0, "band_gap_eV": 0.0, "magnetic_order": "ferrimagnetic"}, "notes_on_the_results": {"notes": ["The bands touch, cross or nearly do, so any gap is under 0.05 eV.", "The band edges aren't followed once the gap has closed, so how far the bands overlap or have crossed is unknown.", "It is a half-metal in HSE06: the majority spin has a gap of 3.34 eV, with the Fermi level about 2.6 eV above the gap's lower edge.", "In r²SCAN+rVV10 it is a half-metal too.", "The remaining notes are on the crystal's structure and ground state.", "The crystal's relaxation began in space group Cm with 9 atoms in the primitive cell, and ended within 0.03 Å of the higher symmetry of space group C2/m.", "The crystal's strongest bonds, judged by their lengths, formed chains before its relaxation, and now form a three-dimensional network.", "In its magnetic order, a distortion shifts atoms by up to 0.08 Å, which is averaged out in the structure that is given.", "The crystal's O₂ or O₃ groups have unpaired electrons, which r²SCAN+rVV10 spreads into a band. The superoxides of K, Rb and Cs are really insulators (Kováčik et al., 2012, arXiv:1206.1423), and this crystal may well be one too."]}, "run_times": {"this_property": ["HSE06 single point with band energies (9 atoms, 100 k-points, bands at 10 k-points, spin-polarised): 46 s on 16 vCPUs (Intel Xeon)."]}}